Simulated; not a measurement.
{"material": "amorphous Zr₀.₆Ge₀.₄O₂ on 4H-SiC", "family": "amorphous insulators on GaN and silicon carbide", "design": {"channel": "4H-SiC", "host": "Zr", "guest": "Ge", "share": 0.4, "nitrogen": 0}, "what": "one cell of amorphous Zr₀.₆Ge₀.₄O₂", "formula": "Zr21Ge14O70", "method": "Quenched from the melt with the learned potential PET-MAD, which also gave the vibrations, and relaxed with its cell in r²SCAN (our DFT code). The gap with vibrations is from one snapshot, so its difference from the gap at rest is noisy. A gap is at Γ. It passes over one filled level for every 20 anions, and up to as many empty ones that are spread over fewer than ten atoms. The optical permittivity is from r²SCAN in VASP.", "check_against_measurements": {"summary": "Barriers for holes were compared with 18 photoemission values from three groups, mostly of simple oxides on GaN. A change of insulator within one group's values was 0.63 eV off, against 1.03 eV for predicting no change, but among the metal oxides alone it was hardly better than predicting no change. Barriers for electrons failed the same check (1.6 eV off, no better than no change), and oxynitrides, the interface's own dipole and the other properties are unchecked.", "properties": {"barrier for holes": {"bar": "missed, with an error in a change of 0.63 eV, where 0.5 was allowed and predicting no change gives 1.03", "least_change_taken_as_resolved": "0.65 eV"}}, "failed": {"barrier for electrons": "an error in a change of 1.63 eV, against a bar of 0.50 and 1.60 for predicting no change"}}, "known_limit": "Against 12 measured cases on GaN and SiC, ten of this method's conduction edges were within about 0.8 eV, as often high as low. MgO's was about 3 eV too low, and that of an oxide of Al and Ti 1.5 eV too high. So a change in the barrier for electrons between insulators was no better than predicting none.", "caveats": ["By our own rule, a cell is partly crystallised if its cations' strongest Bragg peak is over half a perfect crystal's. Glassy ones have 0.15 to 0.4 of it, and some lie between.", "The hybrid's gaps of these glasses can miss those of real films by about 2 eV either way. Silica's is 9.9 eV against a measured 8.9 (Afanas'ev and Stesmans, 2000), and MgO's barriers on GaN are 2.3 eV for holes and 0.1 for electrons, against a measured 1.2 and 2.8 (Supardan and colleagues, 2019)."], "quench_ps": 14.4, "partly_crystallised": false, "density_g_cm3": 4.218, "optical_permittivity_zz": 3.322, "gap_ev": {"r2scan": 4.469, "hse06": 5.596, "dielectric_dependent_pbe0": 6.866, "dielectric_dependent_pbe0_with_vibrations": 6.635}, "cations": {"Ge": {"anions_around": 4.214, "median_bond_angstrom": 1.763}, "Zr": {"anions_around": 5.952, "median_bond_angstrom": 2.103}}, "largest_force_left_ev_angstrom": 0.064, "structure_from_learned_potential": {"lattice_angstrom": [[11.674, 0.0, 0.0], [0.0, 11.674, 0.0], [0.0, 0.0, 11.674]], "sites_fractional": [["Ge", 0.1022, 0.0301, 0.2564], ["O", 0.7962, 0.794, 0.6859], ["O", 0.2945, 0.3597, 0.0195], ["Ge", 0.4947, 0.7633, 0.4493], ["O", 0.9766, 0.1026, 0.2883], ["O", 0.9574, 0.497, 0.7286], ["O", 0.5346, 0.0071, 0.0735], ["O", 0.252, 0.7694, 0.1529], ["O", 0.0649, 0.413, 0.955], ["O", 0.7015, 0.1832, 0.4043], ["O", 0.4996, 0.5128, 0.908], ["O", 0.7297, 0.9702, 0.335], ["O", 0.7343, 0.8134, 0.1406], ["O", 0.803, 0.7286, 0.3715], ["Zr", 0.7328, 0.2875, 0.8194], ["Ge", 0.7229, 0.8249, 0.2931], ["Zr", 0.5781, 0.858, 0.0262], ["O", 0.7506, 0.3899, 0.3153], ["Ge", 0.5927, 0.5354, 0.7945], ["Zr", 0.5901, 0.3164, 0.3452], ["O", 0.0452, 0.3473, 0.5732], ["Ge", 0.1846, 0.4669, 0.026], ["Zr", 0.6555, 0.0416, 0.49], ["O", 0.3452, 0.5167, 0.5286], ["O", 0.0009, 0.9007, 0.5824], ["O", 0.5192, 0.1158, 0.5748], ["O", 0.3081, 0.0624, 0.4763], ["Zr", 0.4693, 0.4044, 0.0359], ["O", 0.1566, 0.5037, 0.4179], ["O", 0.2453, 0.1005, 0.2453], ["O", 0.6039, 0.6851, 0.7855], ["O", 0.2443, 0.5821, 0.9552], ["Zr", 0.3055, 0.9393, 0.8596], ["Ge", 0.1086, 0.824, 0.6548], ["O", 0.3551, 0.8043, 0.5082], ["Zr", 0.2846, 0.1825, 0.0762], ["O", 0.8197, 0.2948, 0.6721], ["O", 0.4555, 0.2266, 0.055], ["O", 0.7844, 0.0089, 0.5829], ["Zr", 0.6205, 0.1557, 0.047], ["Ge", 0.0515, 0.7728, 0.9182], ["O", 0.1294, 0.9066, 0.3416], ["Ge", 0.9135, 0.4019, 0.6211], ["Zr", 0.8556, 0.0043, 0.95], ["Zr", 0.7435, 0.4065, 0.1406], ["Zr", 0.5278, 0.601, 0.233], ["O", 0.2289, 0.9087, 0.6937], ["Zr", 0.3889, 0.9658, 0.5868], ["O", 0.9786, 0.1119, 0.9738], ["O", 0.0128, 0.6375, 0.9709], ["Zr", 0.4744, 0.2688, 0.6504], ["Zr", 0.9867, 0.2664, 0.0319], ["Ge", 0.7336, 0.7549, 0.8143], ["Zr", 0.2064, 0.375, 0.5346], ["O", 0.8991, 0.9937, 0.7874], ["O", 0.5308, 0.4685, 0.6723], ["O", 0.5818, 0.772, 0.32], ["O", 0.9925, 0.7379, 0.1811], ["O", 0.6998, 0.8752, 0.9013], ["O", 0.9333, 0.8447, 0.9833], ["O", 0.4188, 0.9998, 0.749], ["O", 0.1494, 0.4899, 0.1709], ["O", 0.4506, 0.2049, 0.3169], ["O", 0.5416, 0.904, 0.5023], ["O", 0.7265, 0.4706, 0.814], ["O", 0.5563, 0.4207, 0.1937], ["O", 0.5096, 0.7256, 0.1073], ["O", 0.4084, 0.6625, 0.3547], ["Zr", 0.9097, 0.5078, 0.8876], ["O", 0.8601, 0.5101, 0.0645], ["O", 0.8725, 0.3359, 0.9128], ["O", 0.726, 0.1322, 0.9072], ["O", 0.2336, 0.2774, 0.4043], ["O", 0.2695, 0.0748, 0.9517], ["O", 0.837, 0.488, 0.525], ["O", 0.1949, 0.814, 0.9292], ["O", 0.7718, 0.053, 0.1098], ["O", 0.6607, 0.2249, 0.1979], ["O", 0.0269, 0.7751, 0.7711], ["O", 0.8702, 0.2763, 0.1568], ["O", 0.3098, 0.2984, 0.6504], ["O", 0.0972, 0.9454, 0.1326], ["O", 0.5621, 0.2704, 0.7916], ["Ge", 0.5016, 0.5157, 0.5271], ["Zr", 0.7906, 0.552, 0.3776], ["O", 0.5106, 0.3519, 0.5006], ["O", 0.1551, 0.7052, 0.5811], ["O", 0.3993, 0.5469, 0.1233], ["O", 0.5879, 0.5135, 0.3945], ["Ge", 0.3184, 0.162, 0.3674], ["O", 0.4221, 0.833, 0.9372], ["Zr", 0.8638, 0.6872, 0.0886], ["Ge", 0.1214, 0.8116, 0.2185], ["Zr", 0.3397, 0.6999, 0.0337], ["Ge", 0.8754, 0.9216, 0.6622], ["O", 0.1335, 0.2412, 0.111], ["O", 0.7097, 0.5861, 0.1991], ["O", 0.5435, 0.6629, 0.5505], ["O", 0.8029, 0.6639, 0.912], ["Ge", 0.0857, 0.5489, 0.291], ["O", 0.6467, 0.3395, 0.0032], ["O", 0.9404, 0.5311, 0.2971], ["Zr", 0.2566, 0.6567, 0.4566], ["Zr", 0.8076, 0.133, 0.2557], ["O", 0.1445, 0.6871, 0.322]]}, "structure_after_r2scan": {"lattice_angstrom": [[11.397, 0.077, 0.194], [0.077, 11.642, 0.032], [0.194, 0.032, 12.028]], "sites_fractional": [["Ge", 0.1088, 0.0312, 0.2575], ["O", 0.793, 0.7941, 0.6925], ["O", 0.2959, 0.3555, 0.0198], ["Ge", 0.4936, 0.7652, 0.4454], ["O", 0.9817, 0.1071, 0.292], ["O", 0.9483, 0.5002, 0.7269], ["O", 0.5317, 0.01, 0.0849], ["O", 0.2553, 0.7688, 0.1462], ["O", 0.0682, 0.4113, 0.9509], ["O", 0.7095, 0.1849, 0.4032], ["O", 0.4914, 0.5149, 0.9127], ["O", 0.7326, 0.9722, 0.3323], ["O", 0.7372, 0.8159, 0.1424], ["O", 0.8008, 0.7295, 0.3701], ["Zr", 0.7279, 0.2878, 0.8239], ["Ge", 0.7246, 0.8271, 0.291], ["Zr", 0.58, 0.8611, 0.0361], ["O", 0.7562, 0.3901, 0.3135], ["Ge", 0.5837, 0.5364, 0.7966], ["Zr", 0.5932, 0.3188, 0.3496], ["O", 0.0409, 0.3531, 0.5714], ["Ge", 0.1844, 0.4652, 0.0242], ["Zr", 0.6531, 0.045, 0.4867], ["O", 0.3424, 0.5192, 0.5259], ["O", 0.0006, 0.9032, 0.5895], ["O", 0.515, 0.1174, 0.5761], ["O", 0.302, 0.0573, 0.4762], ["Zr", 0.4698, 0.4061, 0.0426], ["O", 0.1611, 0.5019, 0.4089], ["O", 0.2537, 0.1027, 0.2479], ["O", 0.598, 0.6863, 0.7869], ["O", 0.2469, 0.5808, 0.9571], ["Zr", 0.3133, 0.9358, 0.8575], ["Ge", 0.1082, 0.8219, 0.6566], ["O", 0.3503, 0.8047, 0.5055], ["Zr", 0.2876, 0.1746, 0.0749], ["O", 0.8124, 0.2983, 0.6756], ["O", 0.4566, 0.2297, 0.076], ["O", 0.7767, 0.0067, 0.5829], ["Zr", 0.6236, 0.1562, 0.0589], ["Ge", 0.0546, 0.7696, 0.9142], ["O", 0.13, 0.9034, 0.3359], ["Ge", 0.9051, 0.407, 0.622], ["Zr", 0.8558, 0.0047, 0.9474], ["Zr", 0.7454, 0.4071, 0.1449], ["Zr", 0.5263, 0.602, 0.2339], ["O", 0.2297, 0.9052, 0.6942], ["Zr", 0.3839, 0.9626, 0.5862], ["O", 0.9837, 0.1094, 0.9581], ["O", 0.013, 0.6352, 0.9672], ["Zr", 0.4741, 0.2713, 0.6522], ["Zr", 0.9885, 0.2624, 0.0201], ["Ge", 0.7282, 0.7553, 0.819], ["Zr", 0.2066, 0.3767, 0.5308], ["O", 0.8892, 0.9948, 0.7861], ["O", 0.5238, 0.4755, 0.6754], ["O", 0.5781, 0.7779, 0.3147], ["O", 0.9924, 0.7394, 0.1754], ["O", 0.6966, 0.876, 0.9058], ["O", 0.9356, 0.845, 0.9812], ["O", 0.4273, 0.9855, 0.7427], ["O", 0.1463, 0.4845, 0.1658], ["O", 0.4644, 0.1945, 0.3345], ["O", 0.54, 0.9055, 0.497], ["O", 0.7198, 0.4705, 0.8183], ["O", 0.5557, 0.4219, 0.1994], ["O", 0.5142, 0.7206, 0.1052], ["O", 0.4066, 0.6648, 0.3542], ["Zr", 0.9079, 0.5078, 0.8852], ["O", 0.8585, 0.5091, 0.0597], ["O", 0.8735, 0.3356, 0.9064], ["O", 0.7215, 0.1331, 0.9142], ["O", 0.2385, 0.277, 0.4051], ["O", 0.285, 0.0746, 0.9464], ["O", 0.8287, 0.4895, 0.5249], ["O", 0.1997, 0.811, 0.9257], ["O", 0.7775, 0.0545, 0.1104], ["O", 0.6634, 0.2278, 0.2037], ["O", 0.0292, 0.7687, 0.7725], ["O", 0.8734, 0.2742, 0.1477], ["O", 0.3061, 0.2987, 0.646], ["O", 0.1032, 0.951, 0.1348], ["O", 0.5554, 0.2739, 0.7928], ["Ge", 0.5021, 0.518, 0.5299], ["Zr", 0.7884, 0.5529, 0.3791], ["O", 0.5193, 0.3555, 0.5077], ["O", 0.1482, 0.7045, 0.5769], ["O", 0.3977, 0.5467, 0.127], ["O", 0.5864, 0.5143, 0.3933], ["Ge", 0.3229, 0.1574, 0.3713], ["O", 0.4291, 0.8359, 0.9427], ["Zr", 0.8651, 0.6862, 0.0853], ["Ge", 0.1218, 0.8117, 0.2141], ["Zr", 0.3454, 0.6963, 0.0298], ["Ge", 0.8681, 0.9238, 0.6644], ["O", 0.1298, 0.229, 0.1055], ["O", 0.7118, 0.588, 0.2028], ["O", 0.545, 0.6655, 0.544], ["O", 0.7984, 0.6646, 0.914], ["Ge", 0.0892, 0.5458, 0.2867], ["O", 0.6472, 0.3399, 0.0094], ["O", 0.9408, 0.53, 0.2963], ["Zr", 0.2507, 0.6585, 0.4508], ["Zr", 0.8122, 0.1336, 0.2548], ["O", 0.144, 0.6854, 0.3147]]}, "run_times": ["r²SCAN and HSE06 on the channel's crystal in our DFT code (8 atoms): 8 s on 16 vCPUs (Intel Xeon).", "melt, quench and vibrations of the glass with PET-MAD, 6 runs (105 atoms): 1,960 to 2,184 s each on 4 vCPUs (AMD EPYC).", "r²SCAN relaxation of the glass in our DFT code, 6 runs (105 atoms): 187 to 581 s each on 16 vCPUs (AMD EPYC, Intel Xeon).", "levels of the glass in our DFT code, once with HSE06 and twice with dielectric-dependent PBE0, 6 runs (105 atoms): 316 to 490 s each on 16 vCPUs (AMD EPYC).", "melt and quench of the insulator on the channel with PET-MAD, 10 runs (279 atoms): 527 to 1,954 s each on 16 vCPUs (AMD EPYC, Intel Xeon).", "r²SCAN relaxation of the stack in our DFT code, 10 runs (375 atoms): 231 to 490 s each on 16 vCPUs (Intel Xeon)."]}